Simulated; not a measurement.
{"formula": "Mn2PtAu6", "space_group": "C2/m", "property": "plasma frequency and Fermi velocity", "method": {"name": "r²SCAN", "program": "The DFT code and BoltzTraP2 26.3.1", "known_error": "In our tests on 28 metals, its plasma frequencies missed the measured ones by 13% in the median and were mostly too high, most of all in the magnets Fe and FeSn, at 1.7 and 2.6 times the measured."}, "notes": ["BoltzTraP2 interpolated the bands from 3948 irreducible k-points. The sums over the Fermi surface are at 300 K, without spin–orbit coupling. The plasma frequency is Drude's, unscreened. All electrons are taken to have one mean free path λ, which isn't calculated. Correlations that make electrons heavier are left out.", "These are the figures of the magnetic order that is given, and can change much with that order.", "The remaining notes are on the crystal's structure and ground state.", "r²SCAN can give a metal moments that are too large, or that the real one lacks, and can choose the wrong order."], "values": {"plasma_frequency_eV": 4.39, "rms_fermi_velocity_1e5_m_per_s": 6.47, "resistivity_times_mean_free_path_1e-16_ohm_m2": 18.1, "lowest_plasma_frequency_eV": 4.08, "highest_plasma_frequency_eV": 4.59, "resistivity_times_mean_free_path_along_best_axis_1e-16_ohm_m2": 16.6, "resistivity_times_mean_free_path_along_worst_axis_1e-16_ohm_m2": 21.5}, "structure": {"cell": {"a": 12.454, "b": 3.899, "c": 6.527, "beta": 108.11}, "sites": [["Mn", "4i", 0.445, 0, 0.6808], ["Pt", "2a", 0, 0, 0], ["Au", "4i", 0.1039, 0, 0.6612], ["Au", "4i", 0.2179, 0, 0.3373], ["Au", "4i", 0.3349, 0, -0.0014]], "relaxed_in": "r²SCAN", "starting_structure": "a calculated one from the Alexandria database"}, "ground_state": {"method": "r²SCAN", "program": "dft", "energy_above_hull_meV_per_atom": 38, "magnetic_order": "antiferromagnetic"}, "notes_on_the_results": {"notes": ["The plasma frequency is 4.59 eV at 9° from the normal to the ab plane, 4.49 along b and 4.08 at 9° from a, with a root mean square of 4.39. On their own k-mesh, these sums have 0.30 states per eV and atom at the Fermi level.", "The resistivity times λ is 16.6 × 10⁻¹⁶ Ω m² at 13° from the normal to the ab plane, 17.0 along b and 21.5 at 13° from a, with a harmonic mean of 18.1."]}, "run_times": {"this_property": ["r²SCAN single point with band energies, 26 runs (18 atoms, 308 k-points, spin-polarised): from 33 s (bands at 75 k-points) to 2.5 min (bands at 320 k-points) on 16 vCPUs (AMD EPYC), summing to 49 min.", "BoltzTraP2, band interpolation and Boltzmann transport, 4 runs (18 atoms, 14 bands): from 6 s (75 irreducible k-points) to 19 s (1,386 irreducible k-points) on 4 vCPUs (AMD EPYC), summing to 42 s.", "BoltzTraP2, band interpolation and Boltzmann transport (18 atoms, 14 bands, 3,948 irreducible k-points): 38 s on 32 vCPUs (AMD EPYC).", "Together these used 14 vCPU-hours."]}}